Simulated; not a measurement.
{"formula": "C4H5CdClN2O3", "space_group": "P2_1/c", "property": "refractive index and optical absorption", "method": {"name": "r²SCAN+rVV10 by independent particles, moved to HSE06's gap, without excitons, local fields, phonons or spin–orbit coupling", "program": "dft", "known_error": "In our tests on 54 crystals with direct gaps over 1.2 eV, it missed the refractive index measured below the gap by 3% on average, while Abbe numbers were about a quarter too high, and absorption near the edge was often only half the measured."}, "notes": ["Local fields would lower the index and the absorption most for light polarised perpendicular to its layers. In our tests on four layered semiconductors, that index less the one within the layers was 0.2 to 0.6 too high, so a large birefringence may be half the real one, and a small one many times too small or of the wrong sign.", "Coordinates of k are in the reciprocal axes of the conventional cell.", "The remaining notes are on the crystal's structure and ground state.", "The gap in r²SCAN+rVV10 is typically 20 to 30% too narrow, by our tests."], "structure": {"cell": {"a": 6.837, "b": 10.279, "c": 10.858, "beta": 112.74}, "sites": [["Cd", "4e", 0.186, 0.141, 0.4989], ["C", "4e", 0.2248, 0.1442, 0.2106], ["C", "4e", 0.2422, 0.0725, 0.0972], ["C", "4e", 0.2621, 0.5681, 0.4491], ["C", "4e", 0.2745, 0.5597, 0.5791], ["O", "4e", 0.192, 0.235, 0.6984], ["O", "4e", 0.2396, 0.0781, 0.3123], ["O", "4e", 0.4421, 0.6442, 0.9096], ["N", "4e", 0.2129, 0.1391, 0.9856], ["N", "4e", 0.2247, 0.0529, 0.8979], ["H", "4e", 0.2107, 0.0869, 0.8066], ["H", "4e", 0.2784, 0.6489, 0.3903], ["H", "4e", 0.3006, 0.6384, 0.6492], ["H", "4e", 0.3726, 0.5651, 0.8606], ["H", "4e", 0.3931, 0.6467, 0.9827], ["Cl", "4e", 0.2178, 0.589, 0.1139]], "relaxed_in": "r²SCAN+rVV10", "starting_structure": "a measured one from the Crystallography Open Database"}, "values": {"refractive_index_at_long_wavelengths": 1.73, "electronic_permittivity": 2.99, "refractive_index_at_589_nm": 1.76, "refractive_index_at_589_nm_by_polarisation": {"perpendicular to the bc plane": 1.59, "along b": 1.83, "along c": 1.84}, "birefringence_at_long_wavelengths": 0.223, "birefringence_at_589_nm": 0.244, "abbe_number": 34, "onset_of_direct_absorption_at_1_per_μm_eV": 5.36, "onset_above_band_gap_eV": 0.01, "onset_of_direct_absorption_at_10_per_μm_eV": 5.37, "direct_absorption_at_589_nm_per_μm": 0, "efficiency_of_an_ideal_solar_cell_0.5_μm_thick_by_direct_absorption_percent": 0.0}, "ground_state": {"method": "r²SCAN+rVV10", "program": "dft", "energy_above_hull_meV_per_atom": 164, "magnetic_order": "none"}, "notes_on_the_results": {"notes": ["Every transition is moved up by 0.90 eV, which makes the least direct gap 5.36 eV, as in HSE06. That is also its band gap, to within 0.02 eV.", "The transition across r²SCAN+rVV10's least direct gap, at a point near k = (0.13, 0, 0.29), is weak: its Kane energy 2|p|²/m is 0.49 eV, as a mean over polarisations. That is summed over the 2 transitions within about 0.03 eV of the lowest. The first transition at that point whose mean Kane energy is 1 eV or more lies 0.30 eV higher. But absorption is strong just above that gap, so the transition across the least direct gap doesn't describe the edge.", "Some polarisation reaches 1 per μm at 5.36 eV, and at 5.72 eV all of them do, a spread of 0.37 eV.", "Up to 12 eV, the mean ε₂, smoothed, has peaks of 2.7 at 5.5 eV, 2.6 at 6.1 eV, 3.0 at 7.2 eV and 3.1 at 9.4 eV.", "The onsets share the error of HSE06's gap. In our tests on crystals other than halides to which it gave 4 to 6 eV, HSE06 missed 14 measured band gaps by 0.4 eV on average, nearly always too narrow, and 28 edges of absorption by as much, either way."]}, "run_times": {"this_property": ["HSE06 single point with band energies (64 atoms, 12 k-points, bands at 6 k-points): 5.8 min on 32 vCPUs (AMD EPYC).", "r²SCAN+rVV10 single point with independent-particle optics, 2 runs (64 atoms, 24 k-points): 47 s (1 k-point for the optics, 100 empty bands) and 20 min (164 empty bands) on 16 vCPUs.", "Together these used 8.7 vCPU-hours."]}}